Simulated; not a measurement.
{"material": "amorphous Si₆₇La₁₉Al₁₄ oxynitride with 30% N", "nominal_atomic_percent": {"Al": 5.39, "La": 7.32, "N": 18.44, "O": 43.03, "Si": 25.81}, "how_its_cells_were_made": "The learned potential PET-MAD-S 1.6 cooled 6 melts of about 100 atoms (starting temperature 3700 to 4200 K) at 81 to 93 K/ps, with its pressure corrected to DFT's, to 45% of their starting temperature, and then to 300 K in a few ps. VASP, in r²SCAN+rVV10 without spin, then relaxed each glass's atoms and volume at 0 K. Springs kept the hot anions from pairing. So fast a quench leaves more disorder than a real glass has, and the composition may really crystallise or unmix.", "cell": "Number 5 of 6. One cell's values scatter about the glass's.", "atoms_in_the_cell": {"Al": 6, "La": 8, "N": 18, "O": 44, "Si": 25}, "structure": {"method": "A learned potential's quench, last relaxed in r²SCAN+rVV10 by our DFT code.", "cubic_cell_side_angstrom": 10.91, "positions_angstrom": {"Al": [[9.27, 0.06, 7.41], [10.11, 2.8, 5.91], [6.31, 8.68, 1.05], [6.08, 10.74, 7.14], [1.49, 9.35, 0.74], [1.37, 6.52, 0.15]], "La": [[2.73, 2.31, 10.66], [7.73, 2.17, 0.79], [5.4, 7.25, 8.12], [1.05, 5.07, 7.52], [6.41, 5.18, 3.16], [2.88, 1.64, 6.64], [8.76, 6.39, 10.74], [10.87, 10.45, 4.45]], "N": [[9.31, 8.74, 2.82], [8.33, 6.24, 3.86], [4.36, 5.81, 0.91], [3.15, 8.56, 8.26], [3.71, 3.32, 1.8], [2.9, 6.14, 2.87], [6.27, 9.11, 10.11], [9.48, 0.54, 1.76], [1.09, 0.28, 0.34], [8.64, 7.89, 8.61], [6.98, 10.2, 1.93], [1.11, 4.08, 3.13], [8.77, 9.16, 0.1], [0.85, 1.21, 3.04], [1.0, 9.1, 9.87], [1.7, 4.81, 0.63], [2.68, 3.18, 8.41], [0.15, 6.68, 3.82]], "O": [[9.54, 1.12, 5.97], [7.85, 10.47, 8.41], [10.28, 3.18, 7.6], [7.21, 7.3, 1.79], [4.85, 10.72, 8.5], [5.25, 1.36, 2.29], [1.93, 5.35, 5.44], [10.89, 7.19, 1.02], [4.3, 8.48, 5.2], [6.36, 9.08, 6.62], [4.57, 10.35, 3.58], [5.17, 3.41, 7.29], [9.66, 9.45, 6.53], [0.93, 2.44, 5.42], [6.83, 8.51, 4.1], [4.78, 8.34, 1.87], [0.46, 7.8, 7.51], [0.94, 9.08, 2.44], [9.82, 4.76, 1.31], [4.62, 0.13, 6.05], [7.7, 3.85, 8.08], [2.52, 7.82, 0.74], [7.38, 3.21, 5.63], [6.67, 4.4, 0.89], [9.01, 2.67, 9.95], [10.51, 0.34, 8.63], [9.57, 6.74, 6.22], [9.87, 5.12, 9.12], [0.36, 2.62, 0.87], [6.83, 0.8, 4.26], [2.29, 10.39, 5.19], [6.78, 1.39, 7.22], [1.55, 6.56, 9.36], [6.36, 6.14, 9.94], [3.08, 2.23, 4.14], [5.97, 6.59, 5.81], [5.39, 3.09, 4.13], [9.97, 4.41, 5.19], [7.72, 3.09, 3.08], [3.84, 10.3, 10.57], [3.82, 5.61, 8.0], [2.2, 0.3, 8.75], [4.78, 3.95, 9.9], [5.95, 1.12, 10.53]], "Si": [[7.97, 7.74, 3.22], [8.7, 9.98, 1.56], [10.78, 7.82, 2.54], [9.22, 3.68, 8.75], [0.13, 1.1, 1.52], [5.9, 8.11, 5.37], [3.08, 4.85, 1.66], [5.55, 5.08, 10.84], [5.97, 0.06, 3.03], [6.74, 2.97, 7.13], [8.0, 9.21, 9.51], [6.93, 2.42, 4.29], [1.58, 8.05, 8.68], [0.35, 4.13, 1.52], [4.1, 4.1, 8.38], [1.44, 2.54, 3.83], [0.72, 10.73, 9.6], [5.45, 10.61, 10.11], [3.85, 10.02, 5.0], [3.35, 10.02, 8.99], [4.3, 2.46, 3.05], [3.72, 7.2, 1.71], [9.69, 5.96, 4.78], [1.56, 5.64, 3.91], [9.7, 7.98, 7.29]]}}, "density": {"method": "The volume that VASP's r²SCAN+rVV10 gave after the learned potential's quench.", "known_error": "It was 4% from the measured density (root mean square) in 45 oxide glasses and dense films.", "g_per_cm3": 3.75}, "thermal_conductivity": {"method": "Calculated by the harmonic theory of Allen and Feldman, in r²SCAN+rVV10 without spin, by our plane-wave PAW DFT code. That relaxed the cell's atoms again at its volume, to 0.003 eV/Å, and found its force constants by perturbation theory, at 500 eV and Γ. They were interpolated to 4×4×4 wavevectors, with the long-ranged forces of the Born charges. A mode's diffusivity sums its couplings to the others by the heat flux, and we gave that sum's delta function a Gaussian's standard deviation of 1.4 meV, which is four spacings of the lower half of the modes. The modes have Bose–Einstein statistics, and the structure is frozen at every temperature. Anharmonicity, the long free paths of sound waves, any electrons' heat and a film's interfaces are left out.", "known_error": "It usually reads low, and it failed its check on films. For about 55 bulk oxide glasses at room temperature, it gave a median 0.8 of the measured value, and 0.65 to 1.1 for eight in ten. About a quarter of those were measured as diffusivities, which we multiplied by our own heat capacities. For 19 oxide and nitride films the median was 0.8 too, but that range was 0.5 to 1.6, and it predicted the changes between one laboratory's films no better than assuming none. In–Zn and In–Ga–Zn oxides read 0.45 to 0.75, and no oxide of Hf or Zr could be checked. Other temperatures are nearly unchecked, and the cold values can be much lower still, as Si₃N₄'s was at 100 K.", "at_300_k_w_per_m_k": 0.825, "along_x_y_and_z_at_300_k_w_per_m_k": [0.856, 0.822, 0.797], "by_temperature_w_per_m_k": {"100 K": 0.382, "150 K": 0.547, "200 K": 0.668, "250 K": 0.758, "300 K": 0.825, "400 K": 0.916, "500 K": 0.971, "600 K": 1.01}}, "dielectric_response": {"method": "Perturbation theory in r²SCAN+rVV10 by our DFT code, on a shifted 2×2×2 mesh, with the ions' part from the harmonic modes at Γ. One soft mode can dominate that part in a cell.", "known_error": "These weren't themselves checked against measurements. In 356 oxide cells both constants were a median 2% above those of a method in VASP, whose static constant erred by about 25% against measured oxides. That one was 1.6 to 1.8 times too high for five of nine films with much La or Zr, and only 0.4 to 0.6 of the four highest measured constants, those of Nb₂O₅, SrTa₂O₆, LaLuO₃ and a bismuth borate.", "electronic_dielectric_constant": 3.33, "static_dielectric_constant": 12.4, "mean_born_charges_e": {"Al": 2.88, "La": 4.03, "N": -2.35, "O": -1.96, "Si": 3.16}}, "run_times": ["r²SCAN+rVV10 relaxation, perturbation theory with a field and Allen–Feldman sums in our DFT code (101 atoms): 482 s on 16 vCPUs (AMD EPYC)."]}